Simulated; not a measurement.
{"formula": "Cu2V3(P5TeO20)(PO4)", "space_group": "P1", "property": "orbital make-up of the electronic states", "method": {"name": "r²SCAN+U (U = 1 eV on V), with Löwdin's projections of the states", "program": "our DFT code", "known_error": "In our tests on eleven compounds of Cr to Ni, VASP's U, which acts on other orbitals than our DFT code's, gave the d states 1 to 9 points more of the valence edge, in one made the lowest empty state another band's, and moved the d states' centre up by up to 0.4 eV and the anion's p down by up to 0.6 in the five where those were compared, while another choice of orbitals often changes a share by 10 to 60% of itself."}, "notes": ["Our DFT code projects the states on free atoms' orbitals, made orthogonal by Löwdin's method, and our own script averages over energy, so counts and shares are approximate.", "A shell's centre is the mean energy of the middle 80% of its filled states, over all its element's atoms, and its marks are the means around their 10% and 90% points. Its count includes its share of the bonds, so a formally empty shell has one too.", "Energies are from the valence-band top, and states are counted down to −12 eV, or −17 for Te 5s. A shell may have gaps between its marks, so its centre is a mean and needn't be a level. Weight in a distant band can pull a mark far out, and the centre too.", "The U lowers the filled states of the shell that it acts on and raises the empty ones, so these figures depend on its size.", "The shares of the highest filled and the lowest empty state are means over any states that are degenerate with them. Those within 0.3 eV can differ, since a flatter band nearby can outweigh that state.", "The rest of the states lies in shells that aren't named, such as most elements' outer s, or in no orbital, as between the atoms. Most metals' empty p shells aren't projected on, so their neighbours' counts and shares take in part of that weight.", "These states are calculated without spin–orbit coupling, which would split Te 5p.", "The remaining notes are on the crystal's structure and ground state.", "r²SCAN binds monovalent Cu in oxides too weakly against divalent Cu and the metal, by about 0.1 eV for each Cu atom in our test against measurement. So it makes Cu₂O unstable against CuO and Cu, though the real one is stable.", "r²SCAN+U can choose the wrong magnetic order, or give one to a crystal that really has none.", "With a U, an order of the d orbitals can distort a crystal far more than it really does."], "caution": "Some of these results are doubtful; see the notes after them.", "structure": {"cell": {"a": 8.363, "b": 8.368, "c": 8.422, "alpha": 117.81, "beta": 118.77, "gamma": 91.29}, "sites": [["Cu", "1a", 0, 0, 0], ["Cu", "1a", 0.4949, 0.4356, 0.9914], ["V", "1a", 0.139, 0.7688, 0.6829], ["V", "1a", 0.3401, 0.5864, 0.2589], ["V", "1a", 0.8407, 0.0876, 0.2868], ["P", "1a", 0.0643, 0.1746, 0.7818], ["P", "1a", 0.2405, 0.3923, 0.5032], ["P", "1a", 0.408, 0.9152, 0.1807], ["P", "1a", 0.5502, 0.9416, 0.7701], ["P", "1a", 0.7379, 0.4824, 0.4593], ["P", "1a", 0.9403, 0.6651, 0.1973], ["O", "1a", 0.0136, 0.644, 0.3895], ["O", "1a", 0.0853, 0.6255, 0.1343], ["O", "1a", 0.088, 0.1938, 0.3412], ["O", "1a", 0.1213, 0.9967, 0.6958], ["O", "1a", 0.1892, 0.5327, 0.6528], ["O", "1a", 0.2197, 0.9088, 0.9981], ["O", "1a", 0.2503, 0.351, 0.9591], ["O", "1a", 0.2929, 0.4503, 0.3866], ["O", "1a", 0.3947, 0.8543, 0.7784], ["O", "1a", 0.4021, 0.7193, 0.1428], ["O", "1a", 0.41, 0.0521, 0.3868], ["O", "1a", 0.4235, 0.3707, 0.6798], ["O", "1a", 0.5209, 0.8126, 0.5523], ["O", "1a", 0.5377, 0.1383, 0.8002], ["O", "1a", 0.5756, 0.5135, 0.2913], ["O", "1a", 0.5836, 0.9988, 0.202], ["O", "1a", 0.6582, 0.4338, 0.5679], ["O", "1a", 0.7404, 0.504, 0.0153], ["O", "1a", 0.7471, 0.9708, 0.9605], ["O", "1a", 0.7969, 0.3287, 0.3336], ["O", "1a", 0.9015, 0.6755, 0.6392], ["O", "1a", 0.9086, 0.8535, 0.2394], ["O", "1a", 0.9339, 0.1985, 0.5971], ["O", "1a", 0.9599, 0.1579, 0.8838], ["Te", "1a", 0.6317, 0.2648, 0.6778]], "relaxed_in": "r²SCAN+U (U = 1 eV on V)", "starting_structure": "a calculated one from the Materials Project"}, "values": {"filled_shells": {"Cu 3d": {"electrons_per_atom": 9.3, "centre_eV": -2.43, "lower_mark_eV": -4.8, "upper_mark_eV": -1.2}, "V 3d": {"electrons_per_atom": 3.0, "centre_eV": -3.18, "lower_mark_eV": -7.7, "upper_mark_eV": -0.2}, "P 3p": {"electrons_per_atom": 1.0, "centre_eV": -6.73, "lower_mark_eV": -8.2, "upper_mark_eV": -3.7}, "O 2p": {"electrons_per_atom": 5.0, "centre_eV": -4.57, "lower_mark_eV": -8.2, "upper_mark_eV": -2.1}, "Te 5s": {"electrons_per_atom": 1.6, "centre_eV": -10.04, "lower_mark_eV": -13.4, "upper_mark_eV": -1.9}, "Te 5p": {"electrons_per_atom": 1.7, "centre_eV": -7.13, "lower_mark_eV": -10.4, "upper_mark_eV": -2.9}}, "shares_within_0.3_eV_of_the_valence_band_top_percent": {"V 3d": 63, "O 2p": 23, "Cu 3d": 9, "P 3p": 1, "the rest": 3}, "shares_within_0.3_eV_of_the_conduction_band_bottom_percent": {"Cu 3d": 57, "O 2p": 24, "V 3d": 13, "P 3p": 1, "the rest": 5}, "shares_of_the_highest_filled_state_percent": {"V 3d": 58, "O 2p": 26, "Cu 3d": 13, "P 3p": 1, "the rest": 2}, "shares_of_the_lowest_empty_state_percent": {"Cu 3d": 70, "O 2p": 20, "V 3d": 3, "P 3p": 1, "the rest": 6}, "other_spins_edge_below_the_valence_band_top_eV": 1.31, "other_spins_edge_above_the_conduction_band_bottom_eV": 1.54, "top_and_bottom_have_opposite_spins": false}, "ground_state": {"method": "r²SCAN+U", "program": "our DFT code", "energy_above_hull_meV_per_atom": 41, "magnetic_order": "ferrimagnetic"}, "notes_on_the_results": {"notes": ["What a shell has below the lowest energy that is counted, as in the 2s bands of N, O and F, is left out, so its count can be short. That limit may run through a band here, so the marks and centres of Te 5p may depend on it.", "The remaining notes are on the crystal's structure and ground state.", "The crystal's relaxation moved far from the starting structure.", "The crystal's relaxation began in space group R3 with 36 atoms in the primitive cell, and didn't keep that symmetry.", "The electrons with a U may settle in several states, and this is the lowest that a search found in this cell.", "The ground state's band edges weren't searched for again with spin–orbit coupling, so its gap with that may be too wide.", "The crystal has moments on Cu, which has no U, and in our tests on such compounds so narrow a gap in r²SCAN+U was typically a seventh of HSE06's."]}, "run_times": {"this_property": ["Our DFT code, r²SCAN+U single point with density of states (36 atoms, 150 k-points, 576-point k-mesh for the density of states, spin-polarised): 16 min on 16 vCPUs (AMD EPYC)."]}}